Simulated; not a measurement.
{"series": "Zr on Ge's site in different crystals, at a charge of 0, as a scatterer of heat", "what_changes": "the host, in order of its own conductivity", "about": "These values are gathered from the members' own records, and the series may have further members that aren't given here. A pair of members is compared in the methods that have both. The methods disagree on it if two put it in opposite orders, each by more than any stated margin, and it's otherwise too close to tell if one is within that margin. Signs are counted likewise. A percentage is null where the mean size is within the margin. Agreement between methods doesn't show that they're right.", "quantities": [{"quantity": "the thermal resistivity that 1e20 defects per cm³ add at 300 K, in m K/kW", "methods_and_checks": ["Each value is from VASP's force constants in that method, our T-matrix for one defect, and phono3py's Boltzmann equation, with our own sum over the three lowest branches. HSE06 and PBEsol take part of their force constants from r²SCAN, so the three aren't independent. Scattering by free carriers is left out, and for dopants that give them the measured added resistivity is typically four times r²SCAN's. For other impurities r²SCAN's is typically off by a factor of 1.6, either way. Both missed our pass mark of 1.5. Defects nearly always lower the conductivity, so the tally of signs says little here."], "members": [{"member": "Ge", "note": "In r²SCAN the guest has moved 0.9 Å off the site of the Ge that it replaces, so it isn't a plain substitution.", "r²SCAN": 20.2, "HSE06": 19.2, "PBEsol": 22.2}, {"member": "ordered SiGe", "note": "In r²SCAN the guest has moved 0.9 Å off the site of the Ge that it replaces, so it isn't a plain substitution.", "r²SCAN": 14.6, "HSE06": 14.3, "PBEsol": 15.7}], "agreement": {"all methods": {"on_each_member's_sign": {"agree": 2, "disagree": 0}, "on_each_pair's_order": {"agree": 1, "disagree": 0}}, "HSE06 against r²SCAN": {"on_each_member's_sign": {"agree": 2, "disagree": 0}, "on_each_pair's_order": {"agree": 1, "disagree": 0}, "mean_difference": -0.65, "mean_absolute_difference_as_percent_of_the_mean_size": 3.7, "mean_absolute_difference_in_changes_between_members_as_percent_of_their_mean_size": 12.5}, "PBEsol against r²SCAN": {"on_each_member's_sign": {"agree": 2, "disagree": 0}, "on_each_pair's_order": {"agree": 1, "disagree": 0}, "mean_difference": 1.55, "mean_absolute_difference_as_percent_of_the_mean_size": 8.9, "mean_absolute_difference_in_changes_between_members_as_percent_of_their_mean_size": 16.1}}}, {"quantity": "the fall in the conductivity, as a mean over directions, at 300 K with 1e20 defects per cm³, in per cent", "methods_and_checks": ["Each value is from VASP's force constants in that method, our T-matrix for one defect, and phono3py's Boltzmann equation, with our own sum over the three lowest branches. HSE06 and PBEsol take part of their force constants from r²SCAN, so the three aren't independent. Scattering by free carriers is left out, and for dopants that give them the measured added resistivity is typically four times r²SCAN's. For other impurities r²SCAN's is typically off by a factor of 1.6, either way. Both missed our pass mark of 1.5. Defects nearly always lower the conductivity, so the tally of signs says little here."], "members": [{"member": "Ge", "note": "In r²SCAN the guest has moved 0.9 Å off the site of the Ge that it replaces, so it isn't a plain substitution.", "r²SCAN": 53.9, "HSE06": 55.1, "PBEsol": 51.8}, {"member": "ordered SiGe", "note": "In r²SCAN the guest has moved 0.9 Å off the site of the Ge that it replaces, so it isn't a plain substitution.", "r²SCAN": 65.2, "HSE06": 65.5, "PBEsol": 62.8}], "agreement": {"margin": 1.0, "all methods": {"on_each_member's_sign": {"agree": 2, "disagree": 0}, "on_each_pair's_order": {"agree": 1, "disagree": 0}}, "HSE06 against r²SCAN": {"on_each_member's_sign": {"agree": 2, "disagree": 0}, "on_each_pair's_order": {"agree": 1, "disagree": 0}, "mean_difference": 0.75, "mean_absolute_difference_as_percent_of_the_mean_size": 1.3, "mean_absolute_difference_in_changes_between_members_as_percent_of_their_mean_size": 8.0}, "PBEsol against r²SCAN": {"on_each_member's_sign": {"agree": 2, "disagree": 0}, "on_each_pair's_order": {"agree": 1, "disagree": 0}, "mean_difference": -2.25, "mean_absolute_difference_as_percent_of_the_mean_size": 3.8, "mean_absolute_difference_in_changes_between_members_as_percent_of_their_mean_size": 2.7}}}, {"quantity": "the guest's mean stiffness against being moved alone, as a change in per cent from that of the atom that it replaces", "methods_and_checks": ["Each value is from VASP's force constants in that method, our T-matrix for one defect, and phono3py's Boltzmann equation, with our own sum over the three lowest branches. HSE06 and PBEsol take part of their force constants from r²SCAN, so the three aren't independent. Scattering by free carriers is left out, and for dopants that give them the measured added resistivity is typically four times r²SCAN's. For other impurities r²SCAN's is typically off by a factor of 1.6, either way. Both missed our pass mark of 1.5."], "members": [{"member": "Ge", "note": "In r²SCAN the guest has moved 0.9 Å off the site of the Ge that it replaces, so it isn't a plain substitution.", "r²SCAN": 3.0, "HSE06": 0.0, "PBEsol": 0.0}, {"member": "ordered SiGe", "note": "In r²SCAN the guest has moved 0.9 Å off the site of the Ge that it replaces, so it isn't a plain substitution.", "r²SCAN": -1.0, "HSE06": -3.0, "PBEsol": -1.0}], "agreement": {"margin": 2.0, "all methods": {"on_each_member's_sign": {"agree": 0, "disagree": 0, "too_close_to_tell": 2}, "on_each_pair's_order": {"agree": 0, "disagree": 0, "too_close_to_tell": 1}}, "HSE06 against r²SCAN": {"on_each_member's_sign": {"agree": 0, "disagree": 0, "too_close_to_tell": 2}, "on_each_pair's_order": {"agree": 1, "disagree": 0}, "mean_difference": -2.5, "mean_absolute_difference_as_percent_of_the_mean_size": null, "mean_absolute_difference_in_changes_between_members_as_percent_of_their_mean_size": 25.0}, "PBEsol against r²SCAN": {"on_each_member's_sign": {"agree": 0, "disagree": 0, "too_close_to_tell": 2}, "on_each_pair's_order": {"agree": 0, "disagree": 0, "too_close_to_tell": 1}, "mean_difference": -1.5, "mean_absolute_difference_as_percent_of_the_mean_size": null, "mean_absolute_difference_in_changes_between_members_as_percent_of_their_mean_size": 75.0}}}]}